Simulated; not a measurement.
{"formula": "MgCrZn4", "space_group": "F-43m", "property": "electric field gradients and quadrupole couplings", "method": {"name": "r²SCAN", "program": "dft", "known_error": "In our tests on 74 crystals, none a known magnet or with a U, 83 quadrupole couplings lay typically 10% from the measured ones, but small ones can be far off, and in four salts with nearly degenerate d orbitals Fe's Mössbauer splittings were mostly 1.6 to 3 times too large."}, "notes": ["The gradients are for atoms at rest. Vzz is the tensor's principal value of largest size. A coupling is the size of eQVzz/h, for the isotope's tabulated quadrupole moment Q (Stone, IAEA, INDC(NDS)-0833, 2021).", "The gradients are those of the magnetic state, whose order, uneven filling of the orbitals or slight distortion can give a site a gradient or an asymmetry that the structure's symmetry forbids. Where it makes a site's atoms differ, the largest is given. An NQR line leaves out the hyperfine field of that order, which would split it.", "The remaining notes are on the crystal's structure and ground state.", "r²SCAN puts the magnetic metals Cr, Fe and Co too low in energy beside many of their compounds, so one that has been made can seem unstable, most of all where that element is among its competing phases.", "r²SCAN can give a metal moments that are too large, or that the real one lacks, and can choose the wrong order."], "structure": {"cell": {"a": 7.144}, "sites": [["Mg", "4a", 0, 0, 0], ["Cr", "4c", 0.25, 0.25, 0.25], ["Zn", "16e", 0.6245, 0.6245, 0.6245]], "relaxed_in": "r²SCAN", "starting_structure": "a calculated one from the Alexandria database"}, "values": {"sites": {"Mg": {"Vzz_1e21_V_per_m2": 0.0}, "Cr": {"Vzz_1e21_V_per_m2": 0.0}, "Zn": {"Vzz_1e21_V_per_m2": -1.37, "asymmetry": 0.0, "Vzz_axis": "along ⟨111⟩", "isotope": "67Zn", "quadrupole_coupling_size_MHz": 4.04, "highest_NQR_line_MHz": 1.21}}}, "ground_state": {"method": "r²SCAN", "program": "dft", "energy_above_hull_meV_per_atom": 37, "magnetic_order": "ferromagnetic"}, "notes_on_the_results": {"notes": ["Among the atoms of Zn, Vzz lies along 4 different directions."]}, "run_times": {"this_property": ["r²SCAN single point with electric field gradients (6 atoms, 16×16×16 k-mesh, spin-polarised): 22 s on 16 vCPUs (AMD EPYC).", "r²SCAN single point with electric field gradients (6 atoms, 13×13×13 k-mesh, spin-polarised): 43 s on 4 vCPUs (AMD EPYC).", "Together these used 8.7 vCPU-minutes."]}}